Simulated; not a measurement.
{"formula": "BaGe4O9", "space_group": "P321", "property": "large polarons", "method": {"name": "r²SCAN, by Fröhlich's model and Feynman's solution of it, from the band masses, the Born charges and the vibrations at Γ", "program": "dft", "known_error": "In our tests on six simple semiconductors and halides, the electrons' coupling lay within 20% of the value that follows from measurements in five (listed by Devreese, arXiv:cond-mat/0004497) and was half of it in CuCl (whose measured phonon we took from memory), and holes, edges of d or f bands and compounds of Pb, Bi or Po weren't tested."}, "notes": ["Masses are in electron masses, at the polar phonons' energy from each band edge, and α is the Fröhlich coupling. The model leaves out short-range forces, which can trap a carrier whatever its α.", "Here k is in the reciprocal vectors of the cell that is given.", "The remaining notes are on the crystal's structure and ground state.", "The gap in r²SCAN is typically 20 to 30% too narrow, by our tests."], "caution": "Some of these results are doubtful; see the notes after them.", "values": {"electron_frohlich_coupling": 2.34, "electron_polaron_binding_meV": 122, "electron_polaron_mass_m_e": 0.61, "hole_frohlich_coupling": null, "hole_polaron_binding_meV": null, "hole_polaron_mass_m_e": null, "mean_longitudinal_polar_phonon_meV": 51}, "structure": {"cell": {"a": 11.649, "c": 4.755}, "sites": [["Ba", "3e", 0.332, 0, 0], ["Ge", "1a", 0, 0, 0], ["Ge", "2d", "1/3", "2/3", 0.1011], ["Ge", "3f", 0.821, 0, 0.5], ["Ge", "6g", 0.1498, 0.6625, 0.5916], ["O", "3f", 0.5179, 0, 0.5], ["O", "6g", 0.0636, 0.1519, 0.2352], ["O", "6g", 0.1115, 0.7868, 0.6916], ["O", "6g", 0.182, 0.5885, 0.8753], ["O", "6g", 0.2501, 0.5137, 0.3256]], "relaxed_in": "r²SCAN", "starting_structure": "a calculated one from the Materials Project"}, "ground_state": {"method": "r²SCAN", "program": "dft", "energy_above_hull_meV_per_atom": 0, "magnetic_order": "none"}, "notes_on_the_results": {"notes": ["ε∞ is 3.24 and ε₀ is 10.5, and 1/ε∞ − 1/ε₀, as a mean over directions, is 0.213. The longitudinal polar modes that screen most lie between 14 and 107 meV. One mean stands for them only roughly.", "Electrons, at Γ: the conductivity mass is 0.39, and α uses ⟨√m⟩² = 0.39. Summed over the polar modes, α is 2.34, and with a mean phonon of 51 meV the length √(ħ/2mω) is 14.0 Å. The polaron is bound by 122 meV, and its mass is 0.61.", "Holes, at Γ: the conductivity mass is 3.3, and α uses ⟨√m⟩² = 6.7. Summed over the polar modes, α is 9.34, and with a mean phonon of 53 meV the length √(ħ/2mω) is 3.3 Å. The polaron is bound by 642 meV, and its mass is 3000. With the band's anisotropy, the coupling is taken to add to the polaron's mass as α = 15.42 would in a round band. By direction and band, the masses run from about 1.3 to 31 or more, so one mass stands for them only roughly. The polaron's binding and mass are unsure, since so strongly coupled a carrier may well trap itself and hop, which a large polaron's model doesn't describe. None of these numbers for the holes counts as a value, since in r²SCAN another valley at a point near k = (0.33, 0.33, 0.34), or a flat stretch of the band, lies within 0.05 eV of their edge, and the model leaves that out.", "The remaining notes are on the crystal's structure and ground state.", "The crystal's relaxation began in space group P3 with 42 atoms in the primitive cell, and ended within 0.03 Å of the higher symmetry of space group P321."]}, "run_times": {"this_property": ["r²SCAN DFPT Γ-point phonons, permittivity and Born charges with their ground state (42 atoms, 20 k-points, further k-points of its own for the field's response): 5.1 min on 16 vCPUs (AMD EPYC).", "r²SCAN single point with band energies, 4 runs (42 atoms, 20 k-points): from 19 s (bands at 22 k-points) to 43 s (bands at 77 k-points) on 16 vCPUs (AMD EPYC), summing to 1.8 min.", "Together these used 1.8 vCPU-hours."]}}